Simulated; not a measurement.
{"material": "amorphous Hf₈₀Y₁₁Mg₉ oxide", "family": "amorphous high-κ oxides", "design": {"base": "Hf", "second": "Y", "second_percent": 11, "third": "Mg", "third_percent": 9, "fourth": null, "fourth_percent": 0, "nitrogen": 0}, "nominal_atomic_percent": {"Hf": 28.02, "Mg": 3.15, "O": 64.97, "Y": 3.85}, "method": "One cell of this glass, which learned potentials quenched from the melt and DFT then relaxed. One cell's values scatter about the glass's. Springs kept the hot anions from pairing. So fast a quench leaves more disorder than a real glass has, and the composition may really crystallise or unmix. VASP then calculated the cells in r²SCAN+rVV10 at one k-point, without spin. A cell counts as relaxed if no force is over 0.15 eV/Å. A learned potential proposes how the ions follow a strain or a field, and directions in which it slides are pinned. That can leave one cell's modulus a fifth too high. The moduli are Voigt's averages, an upper bound. Neighbours are counted within 1.32 times the cation's usual distance to its three nearest anions, and their means are over the cations. The mean bond length averages each kind of bond's median. The formation energy is from the elements' crystals and molecules, whose runs had their own cutoff and k-meshes, with no correction. The electrons' responses are plain r²SCAN's. The spectrum is of independent electrons on a finer mesh, with the empty bands raised by HSE06's shift. Tauc's line is fitted where α is 30,000 to 200,000 per cm, and no gap is given where it ends well below the cells' lowest transitions. The index is at 633 nm, from ε∞ in a finite field, with that spectrum's dispersion.", "check_against_measurements": {"summary": "Against measurements on dense films and bulk glasses of oxides and oxynitrides, this method's mean error, and its root-mean-square error in a change, were: density 1% low and 5% (45 cases); Young's modulus 18% low and 21% (29 cases); index 1% high and 3% (34 cases); dielectric constant κ 3% low and 37% (76 cases); Tauc gap 13% low and 23% (31 cases, and 1 with no value). Over amorphous materials of all sorts, they were 1% high and 2% for 50 bond lengths, and 1% high and 13% for 53 coordination numbers. No formation energy or thermal conductivity was compared.", "properties": {"density": {"bar": "met", "least_change_taken_as_resolved": "12%"}, "Young's modulus": {"bar": "missed, with an error in a change of 21% (23% among films), against a bar of 11% and 64% for predicting no change", "least_change_taken_as_resolved": "26%"}, "refractive index": {"bar": "missed, with an error in a change of 4.1% among films, against a bar of 3.5% and 19% for predicting no change", "least_change_taken_as_resolved": "7%"}, "dielectric constant κ": {"bar": "missed, with an error in a change of 37% (45% among films), against a bar of 15% and 90% for predicting no change", "least_change_taken_as_resolved": "57%"}, "Tauc gap": {"bar": "missed, with an error in a change of 23%, against a bar of 9% and 39% for predicting no change", "least_change_taken_as_resolved": "26%"}, "mean bond length": {"bar": "missed, with an error in a change of 2.7% among films, against a bar of 2% and 22% for predicting no change", "least_change_taken_as_resolved": "4%"}, "mean coordination number": {"bar": "missed, with an error in a change of 13% (15% among films), against a bar of 10% and 69% for predicting no change", "least_change_taken_as_resolved": "17%"}}}, "atoms_in_the_cell": {"Hf": 28, "Mg": 3, "O": 65, "Y": 4}, "density_g_per_cm3": 8.545, "youngs_modulus_gpa": 153.184, "mean_coordination": 6.371, "mean_bond_length_angstrom": 2.119, "formation_energy_ev_per_atom": -3.703, "static_dielectric_constant": 18.33, "refractive_index": 2.035, "tauc_gap_ev": 5.626, "bulk_modulus_gpa": 129.598, "shear_modulus_gpa": 58.781, "electronic_dielectric_constant": 4.027, "hse06_gap_between_levels_at_gamma_ev": 5.484, "failures": [], "structure_from_the_learned_potential": {"cubic_cell_side_angstrom": 10.791, "positions_angstrom": {"Hf": [[7.748, 8.18, 7.49], [7.818, 4.597, 6.703], [4.582, 9.048, 8.411], [0.764, 5.407, 2.733], [3.45, 4.772, 1.014], [10.602, 6.175, 5.659], [6.272, 2.087, 2.052], [3.652, 7.248, 3.155], [4.534, 10.097, 1.454], [7.671, 0.312, 5.19], [1.309, 0.172, 10.141], [8.709, 5.057, 1.401], [0.444, 8.608, 8.181], [1.391, 10.52, 2.551], [9.65, 8.028, 0.141], [9.381, 2.119, 10.217], [0.576, 5.159, 10.138], [3.453, 2.392, 3.379], [8.301, 7.561, 3.906], [5.33, 2.697, 6.239], [8.501, 10.376, 2.079], [9.874, 0.741, 7.338], [2.24, 0.695, 6.637], [5.082, 6.636, 6.181], [2.33, 7.973, 0.172], [6.368, 4.967, 3.795], [3.474, 5.066, 8.49], [6.984, 10.703, 10.057]], "Mg": [[2.625, 5.048, 4.91], [0.407, 3.572, 7.144], [1.954, 8.521, 5.5]], "O": [[4.318, 2.978, 1.619], [4.398, 6.971, 8.196], [4.439, 5.676, 4.15], [7.023, 6.3, 7.479], [0.691, 10.057, 6.65], [2.251, 6.517, 1.751], [2.714, 6.069, 10.164], [8.169, 6.626, 0.043], [7.553, 1.116, 3.269], [4.314, 8.62, 10.654], [5.051, 8.704, 2.925], [1.692, 6.706, 4.226], [8.442, 10.081, 6.776], [3.423, 5.373, 6.546], [0.662, 1.85, 6.201], [1.625, 1.642, 3.069], [10.045, 3.956, 2.533], [5.525, 0.999, 0.433], [9.344, 8.11, 8.732], [0.712, 9.321, 0.662], [9.481, 4.143, 10.458], [9.08, 1.608, 5.587], [2.238, 9.117, 9.172], [5.828, 8.68, 6.719], [3.439, 1.858, 5.405], [7.963, 1.399, 0.791], [8.254, 0.968, 8.929], [0.68, 4.366, 5.058], [2.535, 4.214, 3.112], [5.232, 0.145, 8.89], [6.602, 6.879, 4.766], [2.829, 0.39, 0.705], [0.556, 7.246, 9.855], [4.341, 4.117, 10.109], [6.652, 8.778, 9.244], [9.996, 6.408, 3.728], [9.09, 8.412, 2.123], [2.31, 1.136, 8.632], [3.473, 9.891, 6.847], [1.014, 7.336, 6.76], [10.608, 10.431, 8.932], [2.78, 8.964, 2.011], [7.074, 3.9, 1.939], [9.792, 4.989, 7.09], [4.608, 0.651, 2.992], [7.433, 6.307, 2.491], [5.873, 0.74, 5.769], [5.836, 4.658, 5.918], [9.029, 7.508, 5.874], [5.48, 3.011, 3.975], [0.149, 1.401, 0.342], [3.799, 7.912, 5.139], [8.118, 4.522, 4.747], [10.259, 2.406, 8.428], [6.566, 9.67, 1.157], [8.787, 9.842, 0.075], [2.223, 10.108, 4.341], [10.249, 0.15, 2.986], [1.517, 4.471, 8.497], [7.089, 2.853, 7.194], [10.469, 6.192, 1.129], [1.471, 4.198, 0.761], [7.74, 9.512, 3.965], [4.201, 3.078, 7.815], [4.778, 6.199, 1.605]], "Y": [[4.137, 1.921, 9.738], [10.492, 2.395, 4.058], [4.606, 9.932, 4.86], [6.274, 7.5, 0.652]]}}, "structure_relaxed_by_dft": {"cubic_cell_side_angstrom": 10.791, "positions_angstrom": {"Hf": [[7.747, 8.192, 7.492], [7.821, 4.612, 6.696], [4.579, 9.047, 8.414], [0.758, 5.404, 2.731], [3.443, 4.761, 1.021], [10.619, 6.188, 5.645], [6.275, 2.089, 2.047], [3.64, 7.238, 3.157], [4.527, 10.103, 1.442], [7.674, 0.326, 5.195], [1.312, 0.166, 10.129], [8.702, 5.054, 1.392], [0.445, 8.6, 8.191], [1.383, 10.516, 2.551], [9.643, 8.03, 0.144], [9.385, 2.11, 10.219], [0.569, 5.166, 10.142], [3.457, 2.383, 3.37], [8.297, 7.561, 3.914], [5.331, 2.714, 6.237], [8.479, 10.374, 2.083], [9.882, 0.737, 7.337], [2.251, 0.696, 6.606], [5.086, 6.63, 6.181], [2.335, 7.966, 0.179], [6.361, 4.965, 3.787], [3.47, 5.068, 8.494], [6.985, 10.704, 10.05]], "Mg": [[2.633, 5.028, 4.907], [0.409, 3.572, 7.153], [1.99, 8.551, 5.539]], "O": [[4.324, 2.966, 1.611], [4.385, 6.976, 8.199], [4.435, 5.667, 4.157], [7.012, 6.315, 7.463], [0.689, 10.066, 6.659], [2.245, 6.52, 1.75], [2.706, 6.067, 10.176], [8.157, 6.628, 0.046], [7.549, 1.116, 3.269], [4.316, 8.619, 10.667], [5.061, 8.671, 2.882], [1.701, 6.695, 4.23], [8.449, 10.078, 6.772], [3.432, 5.361, 6.543], [0.671, 1.855, 6.203], [1.625, 1.635, 3.06], [10.039, 3.963, 2.533], [5.517, 1.0, 0.428], [9.34, 8.103, 8.736], [0.713, 9.316, 0.666], [9.486, 4.137, 10.463], [9.09, 1.613, 5.585], [2.246, 9.114, 9.18], [5.825, 8.685, 6.715], [3.435, 1.91, 5.403], [7.954, 1.397, 0.787], [8.26, 0.96, 8.924], [0.675, 4.368, 5.033], [2.539, 4.207, 3.101], [5.217, 0.143, 8.891], [6.591, 6.883, 4.76], [2.827, 0.386, 0.695], [0.558, 7.252, 9.858], [4.329, 4.11, 10.115], [6.648, 8.791, 9.234], [10.006, 6.427, 3.722], [9.049, 8.404, 2.118], [2.31, 1.119, 8.612], [3.46, 9.868, 6.83], [1.022, 7.348, 6.761], [10.601, 10.413, 8.934], [2.78, 8.965, 2.023], [7.069, 3.905, 1.926], [9.801, 4.991, 7.073], [4.604, 0.639, 2.991], [7.438, 6.305, 2.497], [5.87, 0.753, 5.77], [5.85, 4.661, 5.904], [9.032, 7.509, 5.877], [5.483, 3.008, 3.964], [0.149, 1.389, 0.347], [3.81, 7.908, 5.128], [8.123, 4.537, 4.733], [10.275, 2.398, 8.438], [6.567, 9.701, 1.165], [8.788, 9.849, 0.076], [2.235, 10.134, 4.358], [10.244, 0.115, 2.994], [1.514, 4.471, 8.504], [7.095, 2.865, 7.198], [10.463, 6.192, 1.125], [1.463, 4.2, 0.766], [7.715, 9.511, 3.988], [4.204, 3.084, 7.822], [4.773, 6.175, 1.626]], "Y": [[4.12, 1.919, 9.745], [10.497, 2.399, 4.055], [4.655, 9.904, 4.851], [6.284, 7.507, 0.737]]}}, "run_times": ["melt and quench on the learned potential PET-MAD-S 1.6 (with VASP's single points, to correct its pressure), 6 runs (100 atoms): 5,069 to 8,633 s each on 4 vCPUs (AMD EPYC).", "r²SCAN+rVV10 relaxation in VASP, 6 runs (100 atoms): 378 to 617 s each on 16 vCPUs (AMD EPYC, Intel Xeon).", "r²SCAN response to a field in VASP, 4 runs (100 atoms): 1,768 to 2,447 s each on 16 vCPUs (AMD EPYC, Intel Xeon).", "r²SCAN+rVV10 force constants in VASP, 4 runs (100 atoms): 611 to 1,098 s each on 16 vCPUs (AMD EPYC).", "r²SCAN+rVV10 elastic constants in VASP, 6 runs (100 atoms): 867 to 2,503 s each on 16 vCPUs (AMD EPYC, Intel Xeon).", "HSE06 levels in VASP, 4 runs (100 atoms): 309 to 402 s each on 16 vCPUs (AMD EPYC, Intel Xeon).", "r²SCAN optical spectrum in VASP, 4 runs (100 atoms): 569 to 1,016 s each on 16 vCPUs (AMD EPYC, Intel Xeon)."]}